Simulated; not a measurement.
{"formula": "CePdSb2", "space_group": "P4/nmm", "property": "Bader charges", "method": {"name": "r²SCAN, with Bader's analysis of the density", "program": "our DFT code", "known_error": "In our tests on over 100 crystals, our DFT code's and VASP's mean charges of an element differed by 0.01 e in the median, and by about 0.3 e at most, in perchlorates, where our DFT code's match a calculation with all the electrons."}, "notes": ["Sites are numbered by element in the order of the structure's list, and are given only where an element's atoms differ by 0.05 e or more.", "A Bader charge is not an oxidation state: in a salt it's usually smaller, and in an alloy it also counts how the atoms share the space.", "Our own script averages the atoms' charges, and gives any maximum of the density on a bond between two like atoms of a non-metal or metalloid to those atoms.", "Electrons between the atoms, as in an electride, count as an atom's unless the density has a maximum there.", "The values leave out spin–orbit coupling.", "The remaining notes are on the crystal's structure and ground state.", "r²SCAN leaves the 4f electron of trivalent Ce at the Fermi level, which can make an insulator a metal. A partly filled 4f shell has several states in r²SCAN, and a calculation can end in one that is up to 0.1 eV per atom above the lowest.", "r²SCAN can give a metal moments that are too large, or that the real one lacks, and can choose the wrong order."], "values": {"mean_charges_e": {"Ce": 1.51, "Pd": -0.59, "Sb": -0.46}, "charges_of_unlike_sites_e": {"Sb1": -0.58, "Sb2": -0.35}, "mean_basin_volumes_Å3": {"Ce": 21.5, "Pd": 19.4, "Sb": 29.4}}, "structure": {"origin_choice": 2, "cell": {"a": 4.476, "c": 9.96}, "sites": [["Ce", "2c", 0.25, 0.25, 0.2474], ["Pd", "2a", 0.75, 0.25, 0], ["Sb", "2b", 0.75, 0.25, 0.5], ["Sb", "2c", 0.25, 0.25, 0.8483]], "relaxed_in": "r²SCAN", "starting_structure": "a calculated one from the Materials Project"}, "ground_state": {"method": "r²SCAN", "program": "our DFT code", "energy_above_hull_meV_per_atom": 0, "magnetic_order": "antiferromagnetic"}, "run_times": {"this_property": ["Our DFT code, r²SCAN single point with Bader charges (16 atoms, 216 k-points, spin-polarised): 2.5 min on 16 vCPUs (AMD EPYC)."]}}